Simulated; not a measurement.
{"series": "A free film of a compound in the phase polar orthorhombic (Pca2₁) with (111) faces, 5 layers of cations thick, at -3% biaxial strain, with 1 × (OH⁻ added on the polarisation's positive face and H⁺ added on its negative one) in the cell", "what_changes": "the compound", "about": "These values are gathered from the members' own records, and the series may have further members that aren't given here. A pair of members is compared in the methods that have both. The methods disagree on it if two put it in opposite orders, each by more than any stated margin, and it's otherwise too close to tell if one is within that margin. Signs are counted likewise. A percentage is null where the mean size is within the margin. Agreement between methods doesn't show that they're right.", "quantities": [{"quantity": "the mean surface energy of its two faces, against free H2O at 0 K, in J/m²", "methods_and_checks": ["Single points, in VASP unless another code is named, on r²SCAN+rVV10 structures that the learned potential PET-MAD searched, at 0 K with static nuclei. One-shot HSE06 is HSE06's energy and levels on r²SCAN+rVV10's orbitals, without self-consistency. It hasn't been checked against measurements. A search with twice the effort, from another seed, found a lower form, by over 0.02 J/m², in 3 of 34 films with an ending or moved ions that keep their phase. The largest gain was 0.09 J/m², or 8% of their mean surface energy. The records give the forms so found, but a film with no such start may have missed as much."], "members": [{"member": "HfO2", "r²SCAN+rVV10": 1.087, "r²SCAN": 0.854, "PBEsol": 0.8, "LDA": 0.976, "one-shot HSE06": 0.767}, {"member": "ZrO2", "r²SCAN+rVV10": 0.984, "r²SCAN": 0.771, "PBEsol": 0.75, "LDA": 0.921, "one-shot HSE06": 0.72}, {"member": "Hf0.5Zr0.5O2", "r²SCAN+rVV10": 1.03, "r²SCAN": 0.808, "PBEsol": 0.772, "LDA": 0.948, "one-shot HSE06": 0.741}], "agreement": {"margin": 0.02, "all methods": {"on_each_member's_sign": {"agree": 3, "disagree": 0}, "on_each_pair's_order": {"agree": 3, "disagree": 0}}, "r²SCAN against r²SCAN+rVV10": {"on_each_member's_sign": {"agree": 3, "disagree": 0}, "on_each_pair's_order": {"agree": 3, "disagree": 0}, "mean_difference": -0.223, "mean_absolute_difference_as_percent_of_the_mean_size": 21.5, "mean_absolute_difference_in_changes_between_members_as_percent_of_their_mean_size": 19.4}, "PBEsol against r²SCAN+rVV10": {"on_each_member's_sign": {"agree": 3, "disagree": 0}, "on_each_pair's_order": {"agree": 3, "disagree": 0}, "mean_difference": -0.26, "mean_absolute_difference_as_percent_of_the_mean_size": 25.1, "mean_absolute_difference_in_changes_between_members_as_percent_of_their_mean_size": 51.5}, "LDA against r²SCAN+rVV10": {"on_each_member's_sign": {"agree": 3, "disagree": 0}, "on_each_pair's_order": {"agree": 3, "disagree": 0}, "mean_difference": -0.0853, "mean_absolute_difference_as_percent_of_the_mean_size": 8.3, "mean_absolute_difference_in_changes_between_members_as_percent_of_their_mean_size": 46.6}, "one-shot HSE06 against r²SCAN+rVV10": {"on_each_member's_sign": {"agree": 3, "disagree": 0}, "on_each_pair's_order": {"agree": 3, "disagree": 0}, "mean_difference": -0.291, "mean_absolute_difference_as_percent_of_the_mean_size": 28.2, "mean_absolute_difference_in_changes_between_members_as_percent_of_their_mean_size": 54.4}}}, {"quantity": "the film's energy over the compound's usual crystal, against free H2O at 0 K, in meV per cation", "methods_and_checks": ["Single points, in VASP unless another code is named, on r²SCAN+rVV10 structures that the learned potential PET-MAD searched, at 0 K with static nuclei. One-shot HSE06 is HSE06's energy and levels on r²SCAN+rVV10's orbitals, without self-consistency. It hasn't been checked against measurements. A search with twice the effort, from another seed, found a lower form, by over 0.02 J/m², in 3 of 34 films with an ending or moved ions that keep their phase. The largest gain was 0.09 J/m², or 8% of their mean surface energy. The records give the forms so found, but a film with no such start may have missed as much."], "members": [{"member": "HfO2", "r²SCAN+rVV10": 418.9, "r²SCAN": 386.9, "PBEsol": 354.3, "LDA": 349.1, "one-shot HSE06": 366.4}, {"member": "ZrO2", "r²SCAN+rVV10": 378.8, "r²SCAN": 347.9, "PBEsol": 315.9, "LDA": 315.0, "one-shot HSE06": 330.2}, {"member": "Hf0.5Zr0.5O2", "r²SCAN+rVV10": 395.7, "r²SCAN": 364.2, "PBEsol": 332.4, "LDA": 330.3, "one-shot HSE06": 345.5}], "agreement": {"margin": 3.0, "all methods": {"on_each_member's_sign": {"agree": 3, "disagree": 0}, "on_each_pair's_order": {"agree": 3, "disagree": 0}}, "r²SCAN against r²SCAN+rVV10": {"on_each_member's_sign": {"agree": 3, "disagree": 0}, "on_each_pair's_order": {"agree": 3, "disagree": 0}, "mean_difference": -31.5, "mean_absolute_difference_as_percent_of_the_mean_size": 7.9, "mean_absolute_difference_in_changes_between_members_as_percent_of_their_mean_size": 2.7}, "PBEsol against r²SCAN+rVV10": {"on_each_member's_sign": {"agree": 3, "disagree": 0}, "on_each_pair's_order": {"agree": 3, "disagree": 0}, "mean_difference": -63.6, "mean_absolute_difference_as_percent_of_the_mean_size": 16.0, "mean_absolute_difference_in_changes_between_members_as_percent_of_their_mean_size": 4.2}, "LDA against r²SCAN+rVV10": {"on_each_member's_sign": {"agree": 3, "disagree": 0}, "on_each_pair's_order": {"agree": 3, "disagree": 0}, "mean_difference": -66.3, "mean_absolute_difference_as_percent_of_the_mean_size": 16.7, "mean_absolute_difference_in_changes_between_members_as_percent_of_their_mean_size": 15.0}, "one-shot HSE06 against r²SCAN+rVV10": {"on_each_member's_sign": {"agree": 3, "disagree": 0}, "on_each_pair's_order": {"agree": 3, "disagree": 0}, "mean_difference": -50.4, "mean_absolute_difference_as_percent_of_the_mean_size": 12.7, "mean_absolute_difference_in_changes_between_members_as_percent_of_their_mean_size": 9.7}}}, {"quantity": "the film's gap, in eV", "methods_and_checks": ["Single points, in VASP unless another code is named, on r²SCAN+rVV10 structures that the learned potential PET-MAD searched, at 0 K with static nuclei. One-shot HSE06 is HSE06's energy and levels on r²SCAN+rVV10's orbitals, without self-consistency. The crystals' ionisation energies in HSE06, one-shot or self-consistent, against 9 from photoemission on oxides and GaN: 7% off on average (our mark is 10%), and 3 are too large in size; the changes between them are 71% off (mark 50%), and 24 of 27 go the right way. This missed our marks. A search with twice the effort, from another seed, found a lower form, by over 0.02 J/m², in 3 of 34 films with an ending or moved ions that keep their phase. The largest gain was 0.09 J/m², or 8% of their mean surface energy. The records give the forms so found, but a film with no such start may have missed as much. With hydrogen on the faces, the levels depend on which of several nearly tied arrangements is lowest. In 33 of our first 94 watered films with several forms, those within 0.1 eV of each other differed by over 0.5 eV in the vacuum's step, and by up to 1.9 eV, or 30% of an ionisation energy. One-shot gaps are wider than self-consistent ones by 10% in TiO2, 32% in CeO2, and within 5% of them in our other compounds that had both."], "members": [{"member": "HfO2", "r²SCAN+rVV10": 4.67, "one-shot HSE06": 5.9}, {"member": "ZrO2", "r²SCAN+rVV10": 4.29, "one-shot HSE06": 5.49}, {"member": "Hf0.5Zr0.5O2", "r²SCAN+rVV10": 4.44, "one-shot HSE06": 5.66}], "agreement": {"margin": 0.05, "one-shot HSE06 against r²SCAN+rVV10": {"on_each_member's_sign": {"agree": 3, "disagree": 0}, "on_each_pair's_order": {"agree": 3, "disagree": 0}, "mean_difference": 1.22, "mean_absolute_difference_as_percent_of_the_mean_size": 27.2, "mean_absolute_difference_in_changes_between_members_as_percent_of_their_mean_size": 7.9}}}, {"quantity": "the crystal's ionisation energy through the film's faces, as their mean, in eV", "methods_and_checks": ["Single points, in VASP unless another code is named, on r²SCAN+rVV10 structures that the learned potential PET-MAD searched, at 0 K with static nuclei. One-shot HSE06 is HSE06's energy and levels on r²SCAN+rVV10's orbitals, without self-consistency. The crystals' ionisation energies in HSE06, one-shot or self-consistent, against 9 from photoemission on oxides and GaN: 7% off on average (our mark is 10%), and 3 are too large in size; the changes between them are 71% off (mark 50%), and 24 of 27 go the right way. This missed our marks. A search with twice the effort, from another seed, found a lower form, by over 0.02 J/m², in 3 of 34 films with an ending or moved ions that keep their phase. The largest gain was 0.09 J/m², or 8% of their mean surface energy. The records give the forms so found, but a film with no such start may have missed as much. With hydrogen on the faces, the levels depend on which of several nearly tied arrangements is lowest. In 33 of our first 94 watered films with several forms, those within 0.1 eV of each other differed by over 0.5 eV in the vacuum's step, and by up to 1.9 eV, or 30% of an ionisation energy. One-shot gaps are wider than self-consistent ones by 10% in TiO2, 32% in CeO2, and within 5% of them in our other compounds that had both."], "members": [{"member": "HfO2", "r²SCAN+rVV10": 6.75, "one-shot HSE06": 7.49}, {"member": "ZrO2", "r²SCAN+rVV10": 6.67, "one-shot HSE06": 7.42}, {"member": "Hf0.5Zr0.5O2", "r²SCAN+rVV10": 6.73, "one-shot HSE06": 7.48}], "agreement": {"margin": 0.05, "one-shot HSE06 against r²SCAN+rVV10": {"on_each_member's_sign": {"agree": 3, "disagree": 0}, "on_each_pair's_order": {"agree": 2, "disagree": 0, "too_close_to_tell": 1}, "mean_difference": 0.747, "mean_absolute_difference_as_percent_of_the_mean_size": 11.1, "mean_absolute_difference_in_changes_between_members_as_percent_of_their_mean_size": 12.5}}}, {"quantity": "the mean surface stress, in N/m", "methods_and_checks": ["Single points, in VASP unless another code is named, on r²SCAN+rVV10 structures that the learned potential PET-MAD searched, at 0 K with static nuclei. One-shot HSE06 is HSE06's energy and levels on r²SCAN+rVV10's orbitals, without self-consistency. It hasn't been checked against measurements. A search with twice the effort, from another seed, found a lower form, by over 0.02 J/m², in 3 of 34 films with an ending or moved ions that keep their phase. The largest gain was 0.09 J/m², or 8% of their mean surface energy. The records give the forms so found, but a film with no such start may have missed as much."], "members": [{"member": "HfO2", "r²SCAN+rVV10": 4.71}, {"member": "ZrO2", "r²SCAN+rVV10": 4.51}, {"member": "Hf0.5Zr0.5O2", "r²SCAN+rVV10": 4.72}]}, {"quantity": "the vacuum's level beside the polarisation's negative face, over that beside its positive one, in eV", "methods_and_checks": ["Single points, in VASP unless another code is named, on r²SCAN+rVV10 structures that the learned potential PET-MAD searched, at 0 K with static nuclei. One-shot HSE06 is HSE06's energy and levels on r²SCAN+rVV10's orbitals, without self-consistency. It hasn't been checked against measurements. A search with twice the effort, from another seed, found a lower form, by over 0.02 J/m², in 3 of 34 films with an ending or moved ions that keep their phase. The largest gain was 0.09 J/m², or 8% of their mean surface energy. The records give the forms so found, but a film with no such start may have missed as much. With hydrogen on the faces, the levels depend on which of several nearly tied arrangements is lowest. In 33 of our first 94 watered films with several forms, those within 0.1 eV of each other differed by over 0.5 eV in the vacuum's step, and by up to 1.9 eV, or 30% of an ionisation energy."], "members": [{"member": "HfO2", "r²SCAN+rVV10": -0.03, "r²SCAN": -0.03, "PBEsol": -0.05, "LDA": -0.04}, {"member": "ZrO2", "r²SCAN+rVV10": 0.08, "r²SCAN": 0.07, "PBEsol": 0.07, "LDA": 0.07}, {"member": "Hf0.5Zr0.5O2", "r²SCAN+rVV10": -0.06, "r²SCAN": -0.06, "PBEsol": -0.06, "LDA": -0.06}], "agreement": {"margin": 0.05, "all methods": {"on_each_member's_sign": {"agree": 2, "disagree": 0, "too_close_to_tell": 1}, "on_each_pair's_order": {"agree": 2, "disagree": 0, "too_close_to_tell": 1}}, "r²SCAN against r²SCAN+rVV10": {"on_each_member's_sign": {"agree": 2, "disagree": 0, "too_close_to_tell": 1}, "on_each_pair's_order": {"agree": 2, "disagree": 0, "too_close_to_tell": 1}, "mean_difference": -0.00333, "mean_absolute_difference_as_percent_of_the_mean_size": 5.9, "mean_absolute_difference_in_changes_between_members_as_percent_of_their_mean_size": 7.1}, "PBEsol against r²SCAN+rVV10": {"on_each_member's_sign": {"agree": 2, "disagree": 0, "too_close_to_tell": 1}, "on_each_pair's_order": {"agree": 2, "disagree": 0, "too_close_to_tell": 1}, "mean_difference": -0.01, "mean_absolute_difference_as_percent_of_the_mean_size": 17.6, "mean_absolute_difference_in_changes_between_members_as_percent_of_their_mean_size": 14.3}, "LDA against r²SCAN+rVV10": {"on_each_member's_sign": {"agree": 2, "disagree": 0, "too_close_to_tell": 1}, "on_each_pair's_order": {"agree": 2, "disagree": 0, "too_close_to_tell": 1}, "mean_difference": -0.00667, "mean_absolute_difference_as_percent_of_the_mean_size": 11.8, "mean_absolute_difference_in_changes_between_members_as_percent_of_their_mean_size": 7.1}}}, {"quantity": "the polar shift in the film's middle, as a percentage of the crystal's", "methods_and_checks": ["Single points, in VASP unless another code is named, on r²SCAN+rVV10 structures that the learned potential PET-MAD searched, at 0 K with static nuclei. One-shot HSE06 is HSE06's energy and levels on r²SCAN+rVV10's orbitals, without self-consistency. It hasn't been checked against measurements. A search with twice the effort, from another seed, found a lower form, by over 0.02 J/m², in 3 of 34 films with an ending or moved ions that keep their phase. The largest gain was 0.09 J/m², or 8% of their mean surface energy. The records give the forms so found, but a film with no such start may have missed as much. With hydrogen on the faces, the levels depend on which of several nearly tied arrangements is lowest. In 33 of our first 94 watered films with several forms, those within 0.1 eV of each other differed by over 0.5 eV in the vacuum's step, and by up to 1.9 eV, or 30% of an ionisation energy."], "members": [{"member": "HfO2", "r²SCAN+rVV10": 101.0}, {"member": "ZrO2", "r²SCAN+rVV10": 101.0}, {"member": "Hf0.5Zr0.5O2", "r²SCAN+rVV10": 102.0}]}]}